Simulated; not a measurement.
{"formula": "SnAs2Se4", "space_group": "Cmcm", "property": "spin–orbit splittings at the band edges", "method": {"name": "r²SCAN with spin–orbit coupling", "program": "dft", "known_error": "In our tests on 11 semiconductors with no atom heavier than tellurium, r²SCAN's split-off energies were typically 5% under the measured ones (in Carrier and Wei, arXiv:cond-mat/0403409), while its gaps are usually too narrow, and its spin splittings have had only one test against measurement (Sakano et al., arXiv:1205.3005)."}, "notes": ["The bands, and so the gap, were made self-consistent with spin–orbit coupling, with no atom moved."], "caution": "The crystal's structure or ground state is in some doubt; see the notes after the results.", "structure": {"cell": {"a": 3.886, "b": 12.966, "c": 13.737}, "sites": [["Sn", "4c", 0, 0.067, 0.25], ["As", "8f", 0, 0.3564, 0.0534], ["Se", "4a", 0, 0, 0], ["Se", "4c", 0, 0.4234, 0.25], ["Se", "8f", 0, 0.2691, 0.6122]], "relaxed_in": "r²SCAN", "starting_structure": "a calculated one from the Alexandria database"}, "values": {"r²SCAN_gap_without_the_coupling_eV": 0.07, "r²SCAN_gap_with_the_coupling_eV": 0.0}, "ground_state": {"method": "r²SCAN", "program": "dft", "energy_above_hull_meV_per_atom": 108, "magnetic_order": "none"}, "notes_on_the_results": {"notes": ["With the coupling any gap is under 0.05 eV in this functional, so there are no band edges to tell of.", "HSE06 with the coupling keeps a gap, of 0.23 eV.", "The remaining notes are on the crystal's structure and ground state.", "In r²SCAN, a gap as narrow as this crystal's is often half the real one, or less."]}, "run_times": {"this_property": ["r²SCAN+SOC single point with band energies (14 atoms, 80 k-points, with a search for the band edges over many further k-points): 33 s on 16 vCPUs (AMD EPYC)."]}}